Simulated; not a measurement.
{"formula": "NbCo6Al5", "space_group": "Cmmm", "property": "magnetic ground state among collinear orders", "method": {"name": "r²SCAN", "program": "dft", "known_error": "On metals of V to Ni other than oxides and halides in our tests, it told rightly whether a magnet has a net moment or is an antiferromagnet in 82 of 96, made strong magnets' net moments 14% too large on average, and gave moments to 13 of 22 that have no magnetic order. Its competing phases and elements may have used any of our builds. Put on one zero, their energies agreed within 0.13 meV per atom in nine of ten, but about one magnetic run in fifty ended in another state."}, "notes": ["The moments are spins alone, and a site's is that within a sphere whose radius is about 0.4 of its atom's shortest bond.", "A label such as Co1 counts that element's sites, in the structure's order.", "r²SCAN puts the magnetic metals Cr, Fe and Co too low in energy beside many of their compounds, so one that has been made can seem unstable, most of all where that element is among its competing phases.", "Plain r²SCAN's moments in the antiferromagnetic metals that we tested were about right where the measured ones are large, but 1 to 2 μB too high where those are about 2 μB or less. Plain r²SCAN also gives moments, small or large, to many metals that have no magnetic order."], "caution": "Some of these results are doubtful; see the notes after them.", "values": {"magnetic_order": "antiferromagnetic", "kind_of_order_is_decided_in_this_method": true, "net_moment_μB_per_formula_unit": 0.0, "site_moments_μB": {"Co1": [0.91, -0.91], "Co2": [0.87, -0.87]}, "list_of_orders": [{"order": "the ground state's order (spins opposed in all of the Co1–Co1 pairs at 2.83 Å, all of the Co2–Co2 pairs at 2.84 Å, none at 2.88 Å, all at 2.91 Å, all of the Co1–Co2 pairs at 4.05 Å, none at 4.07 Å and all at 4.10 Å)", "energy_meV_per_magnetic_atom": -6.5}, {"order": "spins opposed in none of the Co1–Co1 pairs at 2.83 Å, none of the Co2–Co2 pairs at 2.84 Å, half at 2.88 Å, none at 2.91 Å, half of the Co1–Co2 pairs at 4.05 Å, all at 4.07 Å and half at 4.10 Å", "energy_meV_per_magnetic_atom": -1.2}, {"order": "parallel spins (0.6 μB on Co)", "energy_meV_per_magnetic_atom": 0}]}, "structure": {"cell": {"a": 4.118, "b": 12.365, "c": 5.672}, "sites": [["Nb", "2a", 0, 0, 0], ["Co", "4l", 0, 0.5, 0.2537], ["Co", "8n", 0, 0.1671, 0.2528], ["Al", "2d", 0, 0, 0.5], ["Al", "4i", 0, 0.3303, 0], ["Al", "4j", 0, 0.3333, 0.5]], "relaxed_in": "r²SCAN", "starting_structure": "a calculated one from the Alexandria database"}, "ground_state": {"method": "r²SCAN", "program": "dft", "energy_above_hull_meV_per_atom": 39}, "notes_on_the_results": {"notes": ["By their coarse meshes of k-points, the list's energies can be several meV off.", "Spins are opposed in all of the Co1–Co1 pairs at 2.79 Å and in all of the Co2–Co2 pairs at 2.80 Å. The spins form alternating (001) layers, 2.9 Å apart.", "This is the lowest state found from 36 collinear starts. The list's distances and energies, per Co, are from rougher runs with fewer k-points, on the structure relaxed from parallel spins. With the two compared states relaxed and with the full k-points, this state lies 13.3 meV per Co below parallel spins. The list leaves out further states, from +2.1 up."]}}